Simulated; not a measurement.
{"material": "Ta₃Au on Ge(111)", "family": "metallic compounds on silicon and germanium", "design": {"semiconductor": "Ge", "face": "(111)", "contact": "Ta3Au"}, "name": "Ta₃Au on Ge(111)", "semiconductor": "Ge", "semiconductor_face": "(111)", "contact": "Ta3Au", "contact_structure": "relaxed from COD 1510309", "contact_space_group": "Pm-3n", "spin": "none, so any magnetic order is left out", "terminating_element": null, "segregated_element": null, "method": "Periodic cells of alternating semiconductor and contact, each with two interfaces and its own orientation of the contact, which takes the strain. The learned potential PET-MAD chose each cell's endings and arrangement. Our DFT code then relaxed all but the semiconductor's middle in r²SCAN (PAW, 480 eV). A barrier joins r²SCAN's Fermi level to the bulk's HSE06 band edges through the electrostatic potential in that middle, with spin–orbit coupling in the valence edge. It and the interface energy are means of the cell's two interfaces. The interface energy is against the bulk semiconductor and the strained contact, whose strain energy is the learned potential's, at the chemical potentials given, which are in the middle of any range that is left free, and against the pure element for any added atoms. That with no reservoir has each cell at the potentials that favour it least, of those that the two crystals allow. A relaxation has settled once its forces are under 0.12 eV/Å and the next step promises under 0.03 eV, or once they are under 0.35 eV/Å and two steps have gained under 0.03 eV.", "check_against_measurements": {"summary": "This method failed its comparison with measurements on such contacts. Against published barriers of 12 compound contacts on Si and Ge, half of them sputtered nitrides and most with one reading, it was 0.30 eV off (root mean square). The difference between two contacts was 0.36 eV off, which is worse than the 0.26 eV of predicting none, and had the right sign in only 7 of 18 pairs that differ by 0.2 eV or more. Three of the nitrides, including the worst miss, had an amorphous layer at the interface, which the calculation lacks, but it fails without them too. SiGe and interface energies are unchecked. So these values are this method's, and aren't known to be a real contact's.", "properties": {}}, "known_limit": "In the comparison with measurements, six of the seven contacts on Ge whose electron barriers were calculated under 0.35 eV measure 0.49 to 0.60 eV. So a low calculated electron barrier on Ge, or a high one for holes, is probably not a real contact's.", "notes": ["with one cell, the barrier is that of the arrangement found, and another search could give a different one", "every interface is clean and at 0 K; the search lets the outer 3 to 4 Å of each crystal mix, which for a reactive metal can take up most or all of the contact, as that may be only 11 Å thick", "the search is short and can miss the lowest arrangement, and the barriers have no image lowering or band bending", "the k-mesh is shifted to leave out the zone's centre, so states at a band's very edge aren't sampled; a negative barrier means that the Fermi level lies in the band, and its size is rough", "VASP supplied the band edges' small steps from the k-mesh to the true extrema, and the spin–orbit shift"], "caution": "Some of these results are doubtful; see the notes after them.", "electron_barrier_eV": 0.57, "hole_barrier_eV": 0.08, "hse06_band_gap_eV": 0.65, "interface_energy_J_per_m2": 0.73, "interface_energy_with_no_reservoir_J_per_m2": 0.75, "values_are": "means over the cells", "cells_without_a_result": 0, "barrier_standard_error_eV": 0.14, "barrier_standard_error_is": "from the difference between a cell's two interfaces", "chemical_potentials_against_the_elements_eV": {"Ge": 0.0, "Ta": -0.04, "Au": -0.12}, "cells": [{"contact_face": "(111)", "contact_strains_percent": [-5.7, -5.7], "area_angstrom2": 41.8, "formula": "Au10Ge43Ta27", "electron_barrier_eV": 0.57, "hole_barrier_eV": 0.08, "interface_energy_J_per_m2": 0.73, "rough_electron_barriers_at_the_semiconductors_upper_and_lower_faces_from_the_field_in_its_middle_eV": [0.43, 0.72], "k_mesh": [4, 4, 1], "largest_force_eV_per_angstrom": 0.09, "relaxation_settled": true, "thickest_mixed_layer_angstrom": 0.0, "contact_atoms": 37, "contact_atoms_over_3.6_angstrom_from_the_semiconductors": 25, "structure_from_the_learned_potential": {"lattice_angstrom": [[0.0, 6.951, 0.0], [-6.02, -3.476, 0.0], [-2.01, -3.477, 38.457]], "species": ["Au", "Ta", "Ta", "Ta", "Au", "Ta", "Ta", "Ta", "Au", "Au", "Ge", "Ge", "Ge", "Ge", "Ge", "Ge", "Ge", "Ge", "Ge", "Ge", "Ge", "Ge", "Ge", "Ge", "Ge", "Ge", "Ge", "Ge", "Ge", "Ge", "Ge", "Ge", "Ge", "Ge", "Ge", "Ge", "Ge", "Ge", "Ge", "Ge", "Ge", "Ge", "Ge", "Ge", "Ge", "Ge", "Ge", "Ge", "Ge", "Ge", "Ge", "Ge", "Ge", "Ta", "Ta", "Ta", "Au", "Ta", "Ta", "Ta", "Au", "Ta", "Ta", "Ta", "Au", "Ta", "Ta", "Ta", "Au", "Ta", "Ta", "Ta", "Au", "Ta", "Ta", "Ta", "Au", "Ta", "Ta", "Ta"], "cartesian_positions_angstrom": [[-2.012, 5.799, -15.387], [-2.61, 3.22, -14.676], [-5.498, 3.093, -14.674], [-3.943, 0.657, -14.668], [-6.025, -1.154, -14.086], [-3.548, -1.844, -12.923], [-1.838, 0.516, -12.922], [-0.648, 4.813, -12.921], [-4.012, 2.326, -12.302], [-6.028, -1.15, -11.376], [-3.821, 0.092, -11.103], [-0.025, 6.743, -11.099], [-2.183, 3.624, -11.093], [-3.991, 0.014, -8.624], [-2.022, 3.484, -8.619], [-6.012, 3.455, -8.621], [-1.992, 1.163, -7.789], [-6.015, 1.148, -7.789], [-4.02, 4.642, -7.788], [-2.007, 1.158, -5.325], [-4.013, -2.317, -5.325], [0.0, 4.634, -5.325], [0.0, 2.317, -4.506], [-2.007, 5.793, -4.506], [-4.013, 2.317, -4.506], [0.0, 2.317, -2.048], [-2.007, -1.158, -2.048], [-4.013, 2.317, -2.048], [-4.013, 0.0, -1.229], [0.0, 6.951, -1.229], [-2.007, 3.476, -1.229], [-4.013, 0.0, 1.229], [0.0, 0.0, 1.229], [-2.007, 3.476, 1.229], [-2.007, 1.158, 2.048], [-4.013, 4.634, 2.048], [0.0, 4.634, 2.048], [-2.007, 1.158, 4.506], [-4.013, -2.317, 4.506], [0.0, 4.634, 4.506], [0.0, 2.317, 5.325], [-2.007, 5.793, 5.325], [-4.013, 2.317, 5.325], [-6.025, -1.156, 7.761], [-4.017, 2.318, 7.769], [-2.01, -1.157, 7.85], [-2.0, 3.433, 8.637], [-5.992, -3.442, 8.636], [-4.062, 0.012, 8.639], [-5.512, 3.546, 11.094], [-2.211, 3.002, 11.096], [-4.329, 0.407, 11.1], [-6.026, -1.155, 12.01], [-3.42, 4.874, 12.434], [-0.506, 5.04, 12.438], [-2.107, 0.526, 12.438], [-4.017, 2.323, 13.482], [-1.455, 3.208, 14.122], [-4.532, -0.342, 14.125], [-0.048, 0.62, 14.127], [-2.014, 5.794, 14.875], [-2.53, 1.478, 15.714], [-5.491, 1.454, 15.713], [-4.031, 4.027, 15.723], [-6.027, -1.154, 16.531], [-3.472, -0.313, 17.31], [-0.555, -0.312, 17.312], [-2.009, 4.11, 17.318], [-4.021, 2.319, 18.142], [-1.472, 1.473, 18.944], [-4.56, -2.001, 18.943], [-6.024, 0.534, 18.95], [-2.015, -1.154, 19.763], [-5.472, 3.168, 20.59], [-2.561, 3.155, 20.594], [-4.026, 0.638, 20.601], [-6.029, -1.156, 21.349], [-3.517, -1.997, 22.174], [-0.534, 4.918, 22.176], [-1.988, 0.565, 22.181]]}, "structure_relaxed_in_r2scan": {"lattice_angstrom": [[0.0, 6.951, 0.0], [-6.02, -3.476, 0.0], [-2.015, -3.496, 38.467]], "species": ["Au", "Ta", "Ta", "Ta", "Au", "Ta", "Ta", "Ta", "Au", "Au", "Ge", "Ge", "Ge", "Ge", "Ge", "Ge", "Ge", "Ge", "Ge", "Ge", "Ge", "Ge", "Ge", "Ge", "Ge", "Ge", "Ge", "Ge", "Ge", "Ge", "Ge", "Ge", "Ge", "Ge", "Ge", "Ge", "Ge", "Ge", "Ge", "Ge", "Ge", "Ge", "Ge", "Ge", "Ge", "Ge", "Ge", "Ge", "Ge", "Ge", "Ge", "Ge", "Ge", "Ta", "Ta", "Ta", "Au", "Ta", "Ta", "Ta", "Au", "Ta", "Ta", "Ta", "Au", "Ta", "Ta", "Ta", "Au", "Ta", "Ta", "Ta", "Au", "Ta", "Ta", "Ta", "Au", "Ta", "Ta", "Ta"], "cartesian_positions_angstrom": [[-1.99, 5.792, -15.4], [-2.622, 3.181, -14.641], [-5.467, 3.088, -14.654], [-3.971, 0.65, -14.629], [-6.046, -1.17, -14.078], [-3.522, -1.835, -12.922], [-1.844, 0.473, -12.894], [-0.688, 4.823, -12.927], [-4.031, 2.3, -12.266], [-6.016, -1.164, -11.343], [-3.808, 0.068, -11.048], [-0.05, 6.724, -11.061], [-2.182, 3.597, -11.074], [-4.008, 0.036, -8.598], [-2.05, 3.482, -8.617], [-6.012, 3.467, -8.604], [-1.99, 1.166, -7.785], [-6.034, 1.148, -7.79], [-4.016, 4.651, -7.783], [-2.007, 1.158, -5.325], [-4.013, -2.317, -5.325], [0.0, 4.634, -5.325], [0.0, 2.317, -4.506], [-2.007, 5.793, -4.506], [-4.013, 2.317, -4.506], [0.0, 2.317, -2.048], [-2.007, -1.158, -2.048], [-4.013, 2.317, -2.048], [-4.013, 0.0, -1.229], [0.0, 6.951, -1.229], [-2.007, 3.476, -1.229], [-4.013, 0.0, 1.229], [0.0, 0.0, 1.229], [-2.007, 3.476, 1.229], [-2.007, 1.158, 2.048], [-4.013, 4.634, 2.048], [0.0, 4.634, 2.048], [-2.007, 1.158, 4.506], [-4.013, -2.317, 4.506], [0.0, 4.634, 4.506], [0.0, 2.317, 5.325], [-2.007, 5.793, 5.325], [-4.013, 2.317, 5.325], [-6.017, -1.149, 7.773], [-4.005, 2.33, 7.766], [-2.001, -1.146, 7.842], [-1.988, 3.458, 8.617], [-5.984, -3.446, 8.602], [-4.035, 0.019, 8.593], [-5.484, 3.45, 11.056], [-2.215, 2.978, 11.082], [-4.23, 0.397, 11.049], [-5.978, -1.157, 11.916], [-3.445, 4.861, 12.416], [-0.46, 5.004, 12.43], [-2.074, 0.545, 12.441], [-4.009, 2.309, 13.501], [-1.42, 3.143, 14.077], [-4.567, -0.364, 14.108], [-0.005, 0.643, 14.085], [-1.99, 5.748, 14.844], [-2.536, 1.449, 15.759], [-5.458, 1.454, 15.778], [-4.034, 4.011, 15.772], [-6.027, -1.158, 16.527], [-3.438, -0.352, 17.342], [-0.537, -0.322, 17.319], [-2.001, 4.096, 17.36], [-4.0, 2.295, 18.171], [-1.463, 1.463, 18.982], [-4.584, -2.005, 18.971], [-6.019, 0.53, 18.935], [-2.013, -1.179, 19.783], [-5.456, 3.124, 20.596], [-2.558, 3.149, 20.577], [-4.02, 0.602, 20.632], [-6.04, -1.188, 21.383], [-3.524, -2.013, 22.189], [-0.53, 4.909, 22.173], [-1.981, 0.531, 22.163]]}}], "notes_on_the_results": {"notes": ["at hole barriers under 0.02 eV the Fermi level is inside r²SCAN's own valence band, whose holes may hold the barrier up"]}, "run_times": ["structure search with the learned potential PET-MAD (80 atoms): 286 s on 16 vCPUs (Intel Xeon).", "r²SCAN relaxation in our DFT code (80 atoms): 89 s on 16 vCPUs (Intel Xeon).", "r²SCAN single point in our DFT code (80 atoms): 331 s on 16 vCPUs (Intel Xeon)."]}